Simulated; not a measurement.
{"formula": "Y17Al12", "space_group": "I-43m", "property": "Bader charges", "method": {"name": "r²SCAN, with Bader's analysis of the density", "program": "our DFT code", "known_error": "In our tests on over 100 crystals, our DFT code's and VASP's mean charges of an element differed by 0.01 e in the median, and by about 0.3 e at most, in perchlorates, where our DFT code's match a calculation with all the electrons."}, "notes": ["Sites are numbered by element in the order of the structure's list, and are given only where an element's atoms differ by 0.05 e or more.", "A Bader charge is not an oxidation state: in a salt it's usually smaller, and in an alloy it also counts how the atoms share the space.", "Our own script averages the atoms' charges, and gives any maximum of the density on a bond between two like atoms of a non-metal or metalloid to those atoms.", "Electrons between the atoms, as in an electride, count as an atom's unless the density has a maximum there."], "structure": {"cell": {"a": 11.236}, "sites": [["Y", "2a", 0, 0, 0], ["Y", "8c", 0.1675, 0.1675, 0.1675], ["Y", "24g", 0.1439, 0.1439, 0.451], ["Al", "24g", 0.087, 0.087, 0.7273]], "relaxed_in": "r²SCAN", "starting_structure": "a calculated one from the Alexandria database"}, "values": {"mean_charges_e": {"Y": 1.02, "Al": -1.38}, "charges_of_unlike_sites_e": {"Y1": 1.33, "Y2": 1.04, "Y3": 0.99}, "mean_basin_volumes_Å3": {"Y": 20.4, "Al": 29.8}, "electrons_outside_the_atoms_per_formula_unit": 0.8}, "ground_state": {"method": "r²SCAN", "program": "our DFT code", "energy_above_hull_meV_per_atom": 98, "magnetic_order": "none"}, "notes_on_the_results": {"notes": ["The density has maxima away from the nuclei, whose 0.80 electrons per formula unit belong to no atom."]}, "run_times": {"this_property": ["Our DFT code, r²SCAN single point with Bader charges (29 atoms, 5×5×5 k-mesh): 14 s on 16 vCPUs (AMD EPYC)."]}}